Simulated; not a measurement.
{"formula": "AgAlGeTe4", "space_group": "I-4", "property": "piezoelectric response", "method": {"name": "r²SCAN+rVV10, from the Berry phases and stresses of strained cells, the Born charges and the vibrations at Γ, at 0 K, with the response to a field in r²SCAN", "program": "dft", "known_error": "In our tests of r²SCAN on three crystals like wurtzite, d₃₃ was 2 to 20% from the measured one, and a soft crystal's coefficients, or those whose electrons' and atoms' parts largely cancel, can be much further off."}, "notes": ["The coefficients are the independent ones of one domain, in Voigt's notation, with x along a and y in the plane of a and b. e is for a held strain, and d for a free crystal. Both change sign in the inverted crystal.", "The values leave out spin–orbit coupling.", "The remaining notes are on the crystal's structure and ground state.", "r²SCAN+rVV10 puts Cu's and Ag's filled d levels too high, so such a compound's gap is typically 0.6 to 1.1 eV too narrow, and can close.", "With spin–orbit coupling a gap in r²SCAN+rVV10 is usually too narrow, so it needn't be nearer the real one than the gap without."], "values": {"largest_longitudinal_e_C_per_m2": 0.11, "largest_longitudinal_d_pC_per_N": 2.9, "largest_shear_d_pC_per_N": 8.7, "size_of_hydrostatic_d_pC_per_N": 0.0, "largest_longitudinal_g_mV_m_per_N": 26.2, "largest_thickness_coupling_k2_percent": 0.2, "largest_shear_thickness_coupling_k2_percent": 0.5, "largest_clamped_film_e31f_C_per_m2": 0.13, "largest_harvesting_figure_GPa": 0.14, "e_C_per_m2": {"e14": 0.03, "e15": 0.07, "e31": 0.1, "e36": 0.08}, "d_pC_per_N": {"d14": 1.2, "d15": 2.8, "d31": 4.0, "d36": 3.4}, "elastic_constants_GPa": {"C11": 48.2, "C12": 22.9, "C13": 28.6, "C33": 50.1, "C44": 25.5, "C66": 24.6, "C16": -0.4}}, "structure": {"cell": {"a": 6.124, "c": 11.541}, "sites": [["Ag", "2a", 0, 0, 0], ["Al", "2c", 0, 0.5, 0.25], ["Ge", "2b", 0, 0, 0.5], ["Te", "8g", 0.2221, 0.2534, 0.6381]], "relaxed_in": "r²SCAN+rVV10", "starting_structure": "a calculated one, made by putting other elements into a structure from the Materials Project or the Crystallography Open Database and relaxing it with the learned potential PET-OMat"}, "ground_state": {"method": "r²SCAN+rVV10", "program": "dft", "energy_above_hull_meV_per_atom": 0, "magnetic_order": "none"}, "notes_on_the_results": {"notes": ["The longitudinal e is largest in size along (x, y, z) = (−0.22, 0.79, 0.58), at −0.11 C/m². Of that, +0.15 comes from the electrons with the atoms held, and −0.26 from the atoms' shifts.", "A plate's most nearly longitudinal thickness vibration has a coupling k² of up to 0.2%, with the plate's normal along (x, y, z) = (−0.19, 0.83, 0.53). Along it, the static permittivity with the cell held is 12.2, and the stiffness against stretching is 62 GPa. A shear thickness vibration's k² is up to 0.5%, with the normal along (x, y, z) = (0.42, 0.61, 0.67). Its motion is along (x, y, z) = (0.87, −0.46, −0.18), with an e of 0.10 C/m² in size and a stiffness at zero field of 19.4 GPa. The static permittivity along that normal is 12.4.", "In a film that its substrate holds in the plane, the transverse coefficient e₃₁,f, which is the charge on its faces for a stretch in the plane, is up to 0.13 C/m² in size, with the film's normal along c. With that normal, e₃₁,f is −0.13 C/m² for a stretch along (x, y, z) = (−0.33, 0.94, 0.00), against +0.13 for one across that. Of the −0.13, +0.19 comes from the electrons with the atoms held, and −0.32 from the atoms' shifts, to which the vibration at 134 cm⁻¹ (62% Te and 34% Ag, by kinetic energy) gives −0.16. The harvesting figure e₃₁,f²/ε is up to 0.14 GPa, with the normal along c, where the film's relative permittivity is 13.0.", "In size, the largest longitudinal d is 2.9 pC/N, along (x, y, z) = (−0.17, 0.80, 0.58). The largest voltage coefficient g of a plate with electrodes on its faces, which is d over the free crystal's permittivity, both along its normal, is 26.2 mV m/N, along (x, y, z) = (−0.17, 0.81, 0.57). The largest shear coefficient of any cut is 8.7 pC/N in size, with the field along c, and the shear in the plane normal to the field. The crystal isn't polar, so an equal pressure on all sides gives no polarisation."]}, "run_times": {"this_property": ["r²SCAN+rVV10 finite-difference Γ-point phonons with their ground state (7 atoms, 5×5×5 k-mesh): 43 s on 16 vCPUs (AMD EPYC).", "r²SCAN DFPT permittivity and Born charges with their ground state (7 atoms, 5×5×5 k-mesh, further k-points of its own for the field's response): 94 s on 4 vCPUs (AMD EPYC 9R45).", "r²SCAN+rVV10 single point with Berry-phase polarisation, 5 runs (7 atoms, 6×6×6 k-mesh): 74 s to 2.7 min each on 4 vCPUs (AMD EPYC), summing to 9.6 min.", "Together these used 56 vCPU-minutes."]}}